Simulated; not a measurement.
{"formula": "NaZnHP2O7", "space_group": "P-1", "property": "lattice thermal conductivity", "of": {"temperature_K": 300}, "method": {"name": "the phonons' Boltzmann equation with three-phonon, four-phonon and isotope scattering, and wave-like tunnelling between branches, on forces from r²SCAN", "program": "The DFT code, phono3py 4.13 and FourPhonon 1.3, with our own scripts for the force constants", "known_error": "In our test of r²SCAN near 300 K on 7 crystals with such strongly damped phonons, it was typically a factor of 1.4 from the measured value, and mostly too low. None of those was a metal or a magnet, or held hydrogen."}, "notes": ["The crystal is taken as perfectly ordered, and any mixing of its elements on one kind of site, as in a solid solution, would usually lower the conductivity, and greatly if their masses differ widely.", "The conductivity is a mean over directions, for the perfect lattice as it is at 0 K, whether or not that survives to this temperature.", "The force constants were fitted to the forces in 142 randomly displaced supercells, with Born charges found by perturbation theory with r²SCAN.", "The strongest bonds set the cubic forces' share, which says little of a loosely held atom.", "The carriers' medians are weighted by the heat that each mode carries, and that of the free path needn't be the product of the other two. These medians follow whichever modes still carry the heat, so more scattering can raise them.", "Branches are counted from the lowest at each wavevector.", "The phonons' mesh has 245 wavevectors, and a listed mode's share of the heat is that of all its equivalent wavevectors together. The modes nearest Γ also stand for the longer waves that the mesh misses, so their shares, and those of the lowest frequencies, depend on the mesh. The four-phonon rates are sampled at random, so the lifetime and share of a mode that is scattered mostly that way can be far off.", "Tunnelling between branches is in the conductivity, and is left out of the shares of the heat and of the medians.", "Hydrogen's zero-point motion is large, and its effect on the force constants is left out. In our test, r²SCAN gave LiH 1.5 times its measured conductivity, and NaH 3 times a pressed pellet's.", "An element's sites are numbered in the order in which the structure lists them.", "Wavevectors q are in the reciprocal axes of the conventional cell.", "The remaining notes are on the crystal's structure and ground state.", "The gap in r²SCAN is typically 20 to 30% too narrow, by our tests."], "caution": "Some of these results are doubtful; see the notes after them.", "values": {"conductivity_W_per_m_K": 1.8, "conductivity_by_axis_W_per_m_K": {"a": 1.9, "b": 1.7, "c": 1.6}, "principal_conductivities_W_per_m_K": [1.5, 1.7, 2.0], "isotopically_pure_conductivity_W_per_m_K": 1.8, "conductivity_in_100_nm_grains_W_per_m_K": 1.5, "conductivity_by_axis_within_one_100_nm_grain_W_per_m_K": {"a": 1.8, "b": 1.4, "c": 1.4}, "frequency_below_which_heat_is_carried_in_100_nm_grains_cm-1": {"50%": 62, "90%": 274}, "percent_of_heat_by_the_lowest_three_branches_in_100_nm_grains": 66, "lattice_thermal_diffusivity_mm2_per_s": 0.73, "isochoric_heat_capacity_MJ_per_m3_K": 2.41, "heat_carriers": {"median_free_path_nm": 11, "median_speed_km_per_s": 2.9, "median_lifetime_ps": 3.5, "percent_of_heat_capacity_that_carries_half_the_heat": 0.6}, "frequency_below_which_heat_is_carried_cm-1": {"50%": 54, "90%": 234}, "percent_of_heat_by_frequency_cm-1": {"0 to 50": 43, "50 to 100": 30, "100 to 150": 9, "150 to 200": 5, "200 to 250": 3, "250 to 300": 2, "300 to 350": 1, "350 to 400": 1, "400 to 450": 0, "450 to 500": 1, "over 500": 5}, "percent_of_heat_by_branch": {"1": 27, "2": 31, "3": 13, "4": 1, "5": 1, "6": 1, "7 to 72": 25}, "modes_that_carry_the_most_heat": [{"branch": 1, "at": "q = (0, 1/7, 0)", "equivalent_wavevectors": 2, "frequency_cm-1": 23, "speed_km_per_s": 3.0, "lifetime_ps": 38, "percent_of_heat": 5.3}, {"branch": 1, "at": "q = (1/7, 0, 0)", "equivalent_wavevectors": 2, "frequency_cm-1": 27, "speed_km_per_s": 3.6, "lifetime_ps": 20, "percent_of_heat": 4.4}, {"branch": 2, "at": "q = (1/7, 0, 0)", "equivalent_wavevectors": 2, "frequency_cm-1": 29, "speed_km_per_s": 3.8, "lifetime_ps": 13, "percent_of_heat": 3.2}, {"branch": 2, "at": "q = (0, 1/7, 0)", "equivalent_wavevectors": 2, "frequency_cm-1": 27, "speed_km_per_s": 3.7, "lifetime_ps": 13, "percent_of_heat": 2.7}, {"branch": 2, "at": "q = (0, 0, 1/5)", "equivalent_wavevectors": 2, "frequency_cm-1": 35, "speed_km_per_s": 3.1, "lifetime_ps": 13, "percent_of_heat": 2.6}, {"branch": 1, "at": "q = (1/7, 0, 1/5)", "equivalent_wavevectors": 2, "frequency_cm-1": 33, "speed_km_per_s": 3.0, "lifetime_ps": 13, "percent_of_heat": 2.6}, {"branch": 3, "at": "q = (0, 1/7, 0)", "equivalent_wavevectors": 2, "frequency_cm-1": 44, "speed_km_per_s": 5.6, "lifetime_ps": 5.0, "percent_of_heat": 2.4}, {"branch": 2, "at": "q = (1/7, 1/7, 0)", "equivalent_wavevectors": 2, "frequency_cm-1": 35, "speed_km_per_s": 3.2, "lifetime_ps": 15, "percent_of_heat": 2.3}], "heat_capacity_weighted_anharmonic_linewidth_percent_of_frequency": 4.3, "cubic_forces_at_classical_thermal_displacements_percent_of_harmonic": 13, "four_phonon_percent_of_heat_carrying_phonons_scattering": 18, "tunnelling_percent_of_conductivity": 27}, "structure": {"cell": {"a": 6.523, "b": 6.484, "c": 6.687, "alpha": 83.99, "beta": 66.47, "gamma": 87.5}, "sites": [["Na", "2i", 0.1885, 0.3411, 0.261], ["Zn", "2i", 0.2177, 0.8527, 0.8768], ["H", "2i", 0.0773, 0.7145, 0.2973], ["P", "2i", 0.2384, 0.3588, 0.7804], ["P", "2i", 0.3353, 0.8785, 0.3647], ["O", "2i", 0.1171, 0.4098, 0.6291], ["O", "2i", 0.1352, 0.1698, 0.9459], ["O", "2i", 0.1626, 0.8825, 0.5948], ["O", "2i", 0.2292, 0.7944, 0.2162], ["O", "2i", 0.2648, 0.5372, 0.8968], ["O", "2i", 0.452, 0.0794, 0.2522], ["O", "2i", 0.4851, 0.2906, 0.6223]], "relaxed_in": "r²SCAN", "starting_structure": "a calculated one from the Materials Project"}, "ground_state": {"method": "r²SCAN", "program": "dft", "energy_above_hull_meV_per_atom": 0, "magnetic_order": "none"}, "notes_on_the_results": {"notes": ["The direction of the lowest principal value lies 24° from c.", "The conductivity would be 20% higher without four-phonon scattering, and unchanged in the relaxation-time approximation.", "Our own correction for the longest sound waves, which phono3py's mesh samples poorly, gives 13% of the conductivity.", "The grains' walls are taken to scatter every phonon. The conductivity in grains includes 0.48 W/(m K) of tunnelling, which was calculated again with the walls' scattering added to the modes' widths. The values by axis within one grain include tunnelling.", "Tunnelling isn't calculated again for the mean values without four-phonon scattering and with one isotope of each element, but is held at 0.48 W/(m K).", "By the fitted force constants, the lowest optical mode at Γ is 85 cm⁻¹, with 84% of its kinetic energy on Na and 10% on Zn; and the lowest mode of the waves that double the cell, at q = (0, 0, 1/2), is 56 cm⁻¹, with 42% of its kinetic energy on O (11% on O7 and 10% on O4), 20% on P (13% on P2), 19% on Zn and 18% on Na. A mode can be low because its atoms are heavy, so these shares needn't show which atom is held most loosely.", "At 300 K its phonons are strongly damped. Heat then also shifts their frequencies, which is left out, and can change the value by a third or more.", "A separate calculation of its harmonic spectrum, by frozen waves, found no imaginary mode at its own wavevectors."]}, "run_times": {"this_property": ["Drawing of randomly displaced supercells: 6 s on 4 vCPUs (AMD EPYC).", "r²SCAN single point, 112 runs: from 5 s (96 atoms, 4 k-points) to 21 s (120 atoms, 2×2×2 k-mesh) on 16 vCPUs (AMD EPYC), summing to 21 min.", "r²SCAN single point, 34 runs: from 13 s to 19 s (both of those: 72 atoms, 4 k-points) on 4 vCPUs (AMD EPYC), summing to 8.7 min.", "r²SCAN DFPT permittivity and Born charges with their ground state (24 atoms, 48 k-points, further k-points of its own for the field's response): 19 s on 16 vCPUs (AMD EPYC).", "phono3py and FourPhonon, phonon Boltzmann transport with three-phonon scattering and randomly sampled four-phonon processes, after a fit of force constants to given forces (24 atoms, 245 three-phonon q-points): 25 min on 16 vCPUs (AMD EPYC).", "Together these used 13 vCPU-hours."]}}